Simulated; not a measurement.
{"material": "amorphous SiO₂/largely crystalline HfO₂ with an oxide layer of 50% Sr and 50% Y", "family": "dipole layers between amorphous silica and largely crystalline hafnia", "design": {"dopant": "Sr", "codopant": "Y", "share": 50}, "added_cations_1e14_per_cm2": {"Sr": 3.63, "Y": 3.63}, "method": "Learned potentials made this structure. NEP89 quenched the two films, and PET-MAD relaxed them, and then, with every mass set to 25 u, melted the middle of the stack at 5000 K, held it at 3200 K for 4.5 ps, cooled it to 1400 K in 9 ps and then to 100 K, and relaxed it. r²SCAN at 500 eV (PAW, Γ point, dipole correction) then relaxed it for up to 12 steps, towards 0.12 eV/Å. Atoms tagged 0 stayed where the potentials put them, and those tagged 2 moved as one body. The undoped stacks' and crystalline oxides' values were calculated beforehand in the DFT code, with the same PAW files. A threshold shift is the vacuum step of a blank, which is the same stack with a layer of HfO₂, less this stack's.", "check_against_measurements": "This method missed its check: for six elements, differences between mean shifts were 0.32 V off, where 0.25 was allowed and predicting no change gives 0.44. That supports a large change's direction, and not its size. The other quantities are unchecked. Measured with Sr alone, in other stacks: the most negative of five caps of unknown dose (Kirsch et al., Applied Physics Letters, 2008), whose shifts were 0.25 to 0.6 V in size (Sivasubramani et al., VLSI Symposium 2007). Measured with Y alone, in other stacks: −0.14 V for 0.1 nm of its oxide, and −0.22 V for 0.7 nm (Zheng et al., IEEE Transactions on Electron Devices, 2022).", "limits": "There is no silicon channel, gate metal or fixed charge, and the layer was put at the interface by hand. The potentials have no explicit long-range electrostatics. PET-MAD's energies favour large dipoles more than r²SCAN's do, so it probably exaggerates differences between layers. The slab's free faces can set its gap. The melt's height is fixed by an assumed volume for each oxide, which the added thickness mostly repeats.", "note": "This is one small glass. Its step scatters from glass to glass by 0.6 to 1.2 V, depending on the layer, so only the mean of many is a prediction. A state's shares are as the DFT code divides it among the atoms, and another division would give other shares.", "zero_of_the_shifts": "The blank only adds HfO₂ to HfO₂, which should shift nothing, yet its vacuum step lies 0.26 ± 0.05 V from that of the stack with no layer, for an unknown cause. So the zero of these shifts is unsure by about that much, and those from the blank were mostly more negative than the measured ones.", "threshold_shift_of_all_cells_V": {"mean": -0.611, "standard_error": 0.078, "cells": 128, "mean_from_the_stack_with_no_layer": -0.346}, "r2SCAN": {"vacuum_step_hafnia_less_silica_eV": -1.153, "slab_gap_eV": 3.922, "highest_filled_state_shares": {"O": 0.95, "Si": 0.02, "Hf": 0.01, "Sr": 0.0, "Y": 0.01}, "lowest_empty_state_shares": {"O": 0.39, "Si": 0.0, "Hf": 0.61, "Sr": 0.0, "Y": 0.0}, "threshold_shift_V": 0.187, "largest_force_left_eV_per_angstrom": 1.165, "dopants": {"Sr": {"effective_coordination_number": 5.46, "oxygen_bond_angstrom": 2.562, "share_of_its_oxygens_on_Si": 0.78, "share_of_its_oxygens_on_Hf": 0.28}, "Y": {"effective_coordination_number": 3.82, "oxygen_bond_angstrom": 2.17, "share_of_its_oxygens_on_Si": 0.75, "share_of_its_oxygens_on_Hf": 0.31}}, "Si_O_Si_bridges": 38, "oxygens_on_one_Si": 20, "O_O_bonds": 0}, "HSE06_on_that_structure": {"vacuum_step_hafnia_less_silica_eV": -1.292, "slab_gap_eV": 4.95}, "structure_from_the_learned_potentials": {"cell_angstrom": [10.5, 10.5, 29.0], "elements": "O Si Si Si O O O Si O O O O O O O Si O O Si Si O O Si O O Si O O Si O Si O Si O Si O O O Si O O O O O Si Si O O O Si O O O O Si O O Si O O O O O Si O Si O Si Si Si O O O O Hf O O O Hf Hf O Hf O Hf Hf O O Hf O O O O Hf O O O O Hf Hf O O O Hf O O Hf O O O O Hf O Hf Hf O O Hf Hf Hf O O O O O O O O O Hf O O Hf Hf Hf Hf O O O O Hf O O O O Sr Y Sr O O O O O Sr O O O Y O Y Y O Sr", "tags": "000101011001010100111011011100010111100000010000100101010111101011000101121212111112222212121112122222221121222112121211212212111121221211222111111111111111111111", "positions_angstrom": [[7.743, 0.365, 5.541], [9.655, 6.299, 8.159], [7.18, 1.645, 6.416], [10.078, 7.281, 11.055], [1.966, 5.513, 5.743], [2.31, 3.462, 9.611], [10.245, 7.582, 7.374], [2.006, 8.378, 9.975], [0.473, 8.559, 10.498], [6.762, 8.245, 5.346], [7.498, 1.3, 7.994], [8.374, 1.186, 11.862], [8.402, 5.485, 7.509], [4.374, 0.465, 12.091], [0.429, 5.288, 8.081], [8.233, 10.058, 15.501], [3.124, 0.401, 6.767], [3.268, 7.054, 7.505], [7.243, 5.233, 15.199], [4.818, 5.723, 16.582], [6.628, 5.951, 11.558], [9.973, 4.476, 5.789], [5.211, 6.697, 11.264], [7.091, 10.162, 10.09], [5.882, 6.712, 7.334], [7.141, 4.58, 12.311], [2.241, 6.804, 9.827], [2.243, 1.042, 13.636], [1.796, 0.036, 7.637], [5.55, 1.588, 6.216], [4.544, 6.226, 8.092], [0.421, 6.168, 11.872], [3.195, 3.532, 8.184], [9.347, 6.659, 9.69], [9.285, 2.532, 11.889], [9.67, 0.207, 15.138], [2.202, 1.125, 10.875], [1.057, 1.199, 8.532], [6.973, 10.341, 8.543], [4.412, 6.795, 5.207], [4.245, 4.676, 7.709], [9.366, 8.758, 5.355], [4.045, 2.17, 8.292], [5.44, 8.354, 11.723], [7.913, 9.271, 5.935], [8.308, 4.665, 6.112], [7.144, 5.593, 5.308], [2.264, 9.379, 8.682], [5.665, 5.183, 17.929], [2.872, 6.86, 5.927], [5.365, 10.351, 8.185], [4.927, 6.489, 9.643], [7.734, 9.245, 7.584], [3.111, 3.102, 12.363], [6.051, 6.814, 5.722], [10.493, 2.555, 10.698], [7.751, 3.126, 6.086], [2.956, 1.495, 12.287], [8.989, 7.981, 12.004], [3.74, 8.985, 13.76], [7.868, 6.612, 15.82], [1.903, 3.441, 7.172], [8.31, 3.806, 11.417], [0.908, 4.65, 6.649], [7.891, 4.051, 16.146], [4.097, 9.273, 12.237], [0.64, 10.018, 6.666], [0.274, 8.526, 6.175], [4.538, 0.976, 7.334], [1.311, 2.048, 9.915], [1.712, 7.989, 5.537], [7.293, 9.509, 14.316], [0.542, 5.747, 18.098], [2.17, 5.828, 21.972], [10.043, 2.323, 19.599], [10.144, 2.333, 21.765], [8.806, 0.461, 19.557], [2.171, 9.328, 21.975], [4.667, 2.337, 19.629], [4.765, 5.69, 19.745], [3.98, 6.122, 12.08], [9.759, 5.921, 19.65], [0.509, 3.968, 15.757], [3.637, 9.327, 23.372], [6.301, 0.584, 22.27], [7.417, 2.335, 21.973], [4.889, 5.833, 21.788], [6.301, 7.582, 22.271], [8.414, 8.994, 16.768], [4.932, 0.581, 23.745], [6.129, 4.082, 20.129], [7.747, 4.084, 23.789], [10.042, 9.383, 19.691], [5.738, 7.516, 20.008], [0.845, 4.082, 20.084], [7.414, 9.334, 21.975], [0.742, 7.572, 20.044], [3.637, 2.327, 23.372], [8.894, 2.332, 23.353], [10.186, 7.582, 23.72], [7.746, 0.585, 23.788], [10.142, 5.831, 21.765], [3.636, 5.827, 23.37], [4.889, 9.333, 21.789], [8.714, 7.878, 19.324], [2.184, 0.665, 18.195], [2.489, 7.577, 23.789], [6.091, 2.338, 18.171], [2.489, 4.077, 23.788], [4.932, 7.579, 23.746], [1.057, 0.577, 22.253], [5.266, 7.299, 16.74], [1.792, 7.654, 18.105], [1.057, 4.077, 22.25], [1.214, 7.467, 16.209], [2.488, 0.577, 23.793], [7.435, 3.959, 18.333], [8.894, 5.831, 23.353], [2.179, 4.173, 18.457], [3.602, 0.594, 19.693], [10.187, 4.079, 23.721], [6.09, 0.609, 20.102], [10.184, 0.582, 23.721], [4.932, 4.081, 23.746], [8.293, 5.828, 18.171], [4.89, 2.334, 21.789], [2.763, 0.29, 16.401], [0.806, 0.633, 20.152], [4.86, 9.409, 19.637], [3.352, 8.887, 18.444], [2.172, 2.326, 21.974], [7.304, 7.594, 17.617], [1.056, 7.578, 22.25], [8.893, 9.332, 23.353], [7.294, 0.736, 18.248], [7.416, 5.833, 21.973], [8.829, 4.06, 19.842], [7.357, 0.77, 16.21], [7.747, 7.582, 23.787], [6.301, 4.083, 22.271], [10.142, 9.332, 21.765], [6.209, 9.446, 18.101], [0.891, 2.336, 18.115], [5.62, 5.152, 15.276], [6.158, 1.954, 10.9], [9.439, 2.467, 15.427], [1.419, 9.594, 14.679], [3.033, 6.194, 18.905], [9.85, 2.777, 13.368], [6.002, 3.518, 12.552], [3.546, 4.024, 19.984], [8.69, 2.363, 17.97], [4.908, 9.603, 15.708], [0.763, 9.496, 18.121], [2.95, 8.942, 11.18], [3.339, 2.525, 18.029], [2.237, 5.215, 11.275], [7.849, 5.08, 13.723], [7.68, 9.527, 12.109], [10.228, 5.89, 16.046], [3.352, 5.041, 16.611], [2.747, 3.108, 14.915]]}, "structure_after_r2SCAN": {"cell_angstrom": [10.5, 10.5, 29.0], "elements": "O Si Si Si O O O Si O O O O O O O Si O O Si Si O O Si O O Si O O Si O Si O Si O Si O O O Si O O O O O Si Si O O O Si O O O O Si O O Si O O O O O Si O Si O Si Si Si O O O O Hf O O O Hf Hf O Hf O Hf Hf O O Hf O O O O Hf O O O O Hf Hf O O O Hf O O Hf O O O O Hf O Hf Hf O O Hf Hf Hf O O O O O O O O O Hf O O Hf Hf Hf Hf O O O O Hf O O O O Sr Y Sr O O O O O Sr O O O Y O Y Y O Sr", "tags": "000101011001010100111011011100010111100000010000100101010111101011000101121212111112222212121112122222221121222112121211212212111121221211222111111111111111111111", "positions_angstrom": [[7.743, 0.365, 5.541], [9.655, 6.299, 8.159], [7.18, 1.645, 6.416], [10.08, 7.327, 11.047], [1.966, 5.513, 5.743], [2.283, 3.523, 9.57], [10.245, 7.582, 7.374], [1.989, 8.457, 10.001], [0.445, 8.622, 10.476], [6.762, 8.245, 5.346], [7.498, 1.3, 7.994], [8.553, 1.283, 11.828], [8.402, 5.485, 7.509], [4.61, 0.409, 11.706], [0.429, 5.288, 8.081], [8.837, 10.564, 15.25], [3.124, 0.401, 6.767], [3.268, 7.054, 7.505], [8.014, 5.744, 14.91], [5.496, 6.093, 16.247], [6.625, 5.849, 11.501], [9.973, 4.476, 5.789], [5.218, 6.599, 11.259], [7.117, 10.246, 10.091], [5.882, 6.712, 7.334], [7.409, 4.696, 12.36], [2.241, 6.887, 9.814], [2.862, 1.596, 13.417], [1.796, 0.036, 7.637], [5.55, 1.588, 6.216], [4.544, 6.226, 8.092], [0.498, 6.283, 11.882], [3.195, 3.532, 8.184], [9.386, 6.642, 9.701], [9.413, 2.647, 11.783], [10.268, 0.636, 14.801], [2.271, 1.231, 10.852], [1.057, 1.199, 8.532], [6.973, 10.341, 8.543], [4.412, 6.795, 5.207], [4.245, 4.676, 7.709], [9.366, 8.758, 5.355], [4.045, 2.17, 8.292], [5.457, 8.24, 11.536], [7.913, 9.271, 5.935], [8.308, 4.665, 6.112], [7.144, 5.593, 5.308], [2.264, 9.379, 8.682], [6.208, 5.33, 17.519], [2.872, 6.86, 5.927], [5.365, 10.351, 8.185], [4.858, 6.359, 9.665], [7.734, 9.245, 7.584], [4.009, 3.033, 11.58], [6.051, 6.814, 5.722], [10.52, 2.634, 10.542], [7.751, 3.126, 6.086], [3.397, 1.605, 11.947], [8.964, 7.974, 11.973], [4.134, 9.198, 13.627], [8.674, 7.114, 15.522], [1.903, 3.441, 7.172], [8.334, 3.834, 11.285], [0.908, 4.65, 6.649], [8.676, 4.573, 15.848], [4.265, 9.294, 12.052], [0.64, 10.018, 6.666], [0.274, 8.526, 6.175], [4.538, 0.976, 7.334], [1.352, 2.093, 9.861], [1.712, 7.989, 5.537], [7.865, 9.796, 14.234], [1.101, 6.171, 17.62], [2.893, 6.225, 21.539], [10.764, 2.74, 19.155], [10.866, 2.73, 21.332], [9.536, 0.885, 19.185], [2.894, 9.725, 21.542], [5.381, 2.758, 19.223], [5.478, 6.085, 19.304], [4.02, 5.978, 12.143], [10.384, 6.355, 19.214], [1.291, 4.445, 15.151], [4.36, 9.724, 22.939], [7.024, 0.981, 21.837], [8.139, 2.732, 21.54], [5.611, 6.23, 21.355], [7.024, 7.979, 21.838], [9.106, 9.67, 16.64], [5.654, 0.978, 23.312], [6.836, 4.484, 19.735], [8.47, 4.481, 23.356], [10.77, 9.818, 19.251], [6.467, 7.922, 19.591], [1.594, 4.428, 19.625], [8.136, 9.731, 21.542], [1.442, 7.976, 19.617], [4.359, 2.724, 22.939], [9.616, 2.729, 22.92], [10.909, 7.98, 23.287], [8.468, 0.982, 23.355], [10.865, 6.228, 21.332], [4.358, 6.224, 22.937], [5.611, 9.73, 21.356], [9.441, 8.309, 18.934], [2.894, 1.094, 17.831], [3.211, 7.974, 23.356], [6.81, 2.704, 17.8], [3.212, 4.474, 23.355], [5.655, 7.976, 23.313], [1.78, 0.974, 21.82], [5.993, 7.622, 16.571], [2.476, 8.037, 17.711], [1.78, 4.474, 21.818], [2.005, 7.904, 15.794], [3.211, 0.974, 23.36], [8.11, 4.33, 17.936], [9.616, 6.228, 22.92], [2.894, 4.564, 17.998], [4.324, 1.002, 19.308], [10.91, 4.476, 23.288], [6.817, 0.987, 19.7], [10.907, 0.979, 23.288], [5.655, 4.478, 23.314], [8.66, 6.287, 18.034], [5.612, 2.731, 21.356], [3.496, 0.603, 16.101], [1.55, 1.044, 19.709], [5.545, 9.814, 19.25], [4.03, 9.236, 18.118], [2.894, 2.723, 21.542], [7.999, 8.082, 17.329], [1.779, 7.975, 21.818], [9.615, 9.729, 22.92], [8.018, 1.094, 17.848], [8.138, 6.23, 21.541], [9.569, 4.455, 19.391], [7.952, 1.304, 15.83], [8.47, 7.979, 23.354], [7.024, 4.48, 21.838], [10.865, 9.729, 21.332], [6.828, 9.864, 17.696], [1.539, 2.722, 17.582], [6.38, 5.69, 14.934], [6.293, 2.242, 10.893], [10.262, 2.898, 15.233], [1.998, 10.104, 14.544], [3.722, 6.546, 18.428], [10.097, 3.068, 13.141], [6.419, 3.617, 13.006], [4.258, 4.444, 19.566], [9.399, 2.739, 17.555], [5.472, 9.866, 15.473], [1.469, 9.907, 17.675], [2.919, 8.969, 11.238], [4.025, 2.913, 17.664], [2.214, 5.306, 11.135], [8.425, 5.477, 13.389], [7.867, 9.679, 12.026], [11.086, 6.348, 15.415], [4.028, 5.449, 16.102], [4.077, 3.866, 14.033]]}, "run_times": ["melt and quench of 2 cells with the learned potential PET-MAD, 64 runs (162 atoms): 1,998 to 7,492 s each on 4 vCPUs (AMD EPYC, Intel Xeon).", "r²SCAN relaxation, 128 runs (162 atoms): 122 to 1,138 s each on 16 vCPUs (AMD EPYC, Intel Xeon).", "HSE06 single point, 4 runs (162 atoms): 464 to 1,174 s each on 16 vCPUs (AMD EPYC, Intel Xeon)."]}